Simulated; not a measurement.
{"material": "amorphous SiO₂/largely crystalline HfO₂ with an oxide layer of 50% Ca and 50% Sc", "family": "dipole layers between amorphous silica and largely crystalline hafnia", "design": {"dopant": "Sc", "codopant": "Ca", "share": 50}, "added_cations_1e14_per_cm2": {"Ca": 3.63, "Sc": 3.63}, "method": "Learned potentials made this structure. NEP89 quenched the two films, and PET-MAD relaxed them, and then, with every mass set to 25 u, melted the middle of the stack at 5000 K, held it at 3200 K for 4.5 ps, cooled it to 1400 K in 9 ps and then to 100 K, and relaxed it. r²SCAN at 500 eV (PAW, Γ point, dipole correction) then relaxed it for up to 12 steps, towards 0.12 eV/Å. Atoms tagged 0 stayed where the potentials put them, and those tagged 2 moved as one body. The undoped stacks' and crystalline oxides' values were calculated beforehand in the DFT code, with the same PAW files. A threshold shift is the vacuum step of a blank, which is the same stack with a layer of HfO₂, less this stack's.", "check_against_measurements": "This method missed its check: for six elements, differences between mean shifts were 0.32 V off, where 0.25 was allowed and predicting no change gives 0.44. That supports a large change's direction, and not its size. The other quantities are unchecked. No measured shift was compared for Ca. Measured with Sc alone, in other stacks: −0.05 V for a whole film of its oxide, with fixed charge taken out (Adachi et al., ECS Transactions 11(4), 157, 2007).", "limits": "There is no silicon channel, gate metal or fixed charge, and the layer was put at the interface by hand. The potentials have no explicit long-range electrostatics. PET-MAD's energies favour large dipoles more than r²SCAN's do, so it probably exaggerates differences between layers. The slab's free faces can set its gap. The melt's height is fixed by an assumed volume for each oxide, which the added thickness mostly repeats.", "note": "This is one small glass. Its step scatters from glass to glass by 0.6 to 1.2 V, depending on the layer, so only the mean of many is a prediction. A state's shares are as the DFT code divides it among the atoms, and another division would give other shares.", "zero_of_the_shifts": "The blank only adds HfO₂ to HfO₂, which should shift nothing, yet its vacuum step lies 0.26 ± 0.05 V from that of the stack with no layer, for an unknown cause. So the zero of these shifts is unsure by about that much, and those from the blank were mostly more negative than the measured ones.", "threshold_shift_of_all_cells_V": {"mean": -0.496, "standard_error": 0.076, "cells": 128, "mean_from_the_stack_with_no_layer": -0.231}, "r2SCAN": {"vacuum_step_hafnia_less_silica_eV": -1.284, "slab_gap_eV": 4.32, "highest_filled_state_shares": {"O": 0.95, "Si": 0.04, "Hf": 0.0, "Ca": 0.0, "Sc": 0.01}, "lowest_empty_state_shares": {"O": 0.39, "Si": 0.0, "Hf": 0.59, "Ca": 0.0, "Sc": 0.01}, "threshold_shift_V": -0.085, "largest_force_left_eV_per_angstrom": 0.118, "dopants": {"Ca": {"effective_coordination_number": 5.61, "oxygen_bond_angstrom": 2.38, "share_of_its_oxygens_on_Si": 0.38, "share_of_its_oxygens_on_Hf": 0.83}, "Sc": {"effective_coordination_number": 5.28, "oxygen_bond_angstrom": 2.085, "share_of_its_oxygens_on_Si": 0.32, "share_of_its_oxygens_on_Hf": 0.91}}, "Si_O_Si_bridges": 42, "oxygens_on_one_Si": 12, "O_O_bonds": 0}, "structure_from_the_learned_potentials": {"cell_angstrom": [10.5, 10.5, 29.0], "elements": "O O Si O O O O Si Si O O Si O O O Si O O Si Si Si O O Si O O O Si O O Si Si O O O O O Si Si O O O Si Si O O Si O O Si O O O O O O O O O Si O Si Si O O O O Si Si O O Si Hf O O O Hf Hf O O O Hf O Hf O Hf Hf O O Hf Hf O O O O Hf O O O O Hf Hf O Hf Hf O O O O O O O O O Hf Hf Hf Hf O O O O O Hf O O Hf O O O O Hf O O O Hf Hf O O O Hf O O O O Ca Sc O Sc Ca O O Sc Ca O O O O Ca Sc O O", "tags": "100010111010110001101101111100110011101101010001000101011110010100001000112212121111212222222122211212122112112211121222122111111112122211221221111111111111111111", "positions_angstrom": [[0.568, 2.254, 12.683], [0.514, 7.755, 8.221], [7.578, 5.099, 6.26], [5.448, 2.96, 7.614], [3.049, 2.124, 13.265], [6.96, 9.418, 6.042], [8.784, 6.384, 12.202], [0.59, 3.846, 12.438], [2.991, 0.305, 9.865], [1.35, 4.02, 5.675], [4.398, 10.228, 14.473], [0.034, 3.964, 6.66], [1.892, 1.184, 10.769], [6.113, 5.675, 12.683], [3.249, 5.728, 5.906], [6.077, 6.374, 8.513], [7.47, 6.648, 5.686], [9.7, 6.197, 9.786], [1.851, 1.304, 12.386], [3.808, 7.034, 6.67], [6.6, 3.306, 10.61], [7.511, 2.233, 9.863], [5.039, 7.69, 5.841], [7.952, 10.209, 12.314], [2.011, 4.341, 11.734], [1.886, 10.477, 13.318], [7.74, 10.239, 10.702], [7.319, 2.325, 13.506], [6.71, 7.757, 7.946], [0.316, 5.029, 7.851], [7.873, 0.731, 9.437], [6.033, 10.337, 14.618], [4.504, 6.445, 8.044], [2.979, 3.756, 7.747], [6.679, 9.776, 13.234], [3.709, 9.98, 11.022], [7.562, 4.616, 10.602], [4.164, 3.02, 8.571], [8.958, 5.361, 10.951], [10.458, 7.422, 14.083], [4.05, 3.232, 5.423], [1.907, 6.076, 9.711], [5.555, 2.891, 6.008], [9.088, 7.604, 13.249], [9.461, 0.794, 8.854], [3.743, 1.508, 8.979], [9.966, 0.881, 7.324], [4.91, 7.917, 12.273], [0.534, 10.145, 7.012], [2.902, 4.169, 6.155], [2.411, 9.718, 8.751], [6.112, 6.612, 10.115], [6.595, 4.036, 5.495], [6.349, 2.797, 12.182], [0.008, 2.388, 7.048], [9.073, 9.064, 12.557], [7.996, 7.362, 14.42], [4.036, 5.668, 11.223], [2.035, 6.97, 12.276], [0.559, 6.25, 8.862], [9.084, 4.483, 6.094], [5.37, 6.59, 11.563], [1.488, 8.949, 7.665], [5.069, 3.528, 9.972], [8.576, 0.774, 6.514], [6.12, 1.372, 5.832], [6.996, 5.216, 7.795], [7.029, 0.372, 6.768], [2.438, 5.844, 11.209], [2.605, 8.134, 6.779], [6.599, 0.377, 8.393], [6.583, 7.89, 6.322], [2.897, 1.134, 15.025], [0.072, 9.339, 19.437], [6.454, 5.56, 23.569], [1.534, 0.312, 21.763], [7.265, 5.518, 17.658], [2.646, 9.059, 22.045], [0.462, 6.984, 18.631], [9.311, 3.811, 21.565], [0.864, 5.964, 16.164], [4.56, 4.142, 16.149], [3.362, 5.152, 14.808], [1.786, 2.352, 18.011], [4.011, 2.062, 23.533], [1.418, 8.848, 18.038], [0.059, 0.309, 23.15], [4.064, 0.313, 21.569], [9.26, 2.062, 23.524], [2.648, 2.062, 22.054], [7.895, 5.56, 22.041], [9.258, 5.565, 23.52], [6.455, 9.055, 23.57], [5.535, 0.078, 18.612], [1.202, 2.06, 23.577], [5.31, 0.307, 23.154], [4.062, 3.809, 21.57], [5.771, 4.159, 17.802], [2.861, 7.98, 14.585], [6.781, 3.808, 21.762], [1.841, 5.641, 18.041], [5.309, 7.307, 23.148], [1.351, 2.008, 16.05], [5.309, 3.808, 23.155], [7.897, 2.059, 22.047], [8.326, 5.527, 19.642], [2.904, 4.012, 17.442], [1.532, 3.81, 21.764], [8.078, 2.059, 19.931], [7.94, 9.094, 19.877], [9.309, 7.309, 21.558], [6.782, 0.309, 21.76], [5.786, 3.799, 14.588], [5.74, 7.447, 18.38], [9.248, 0.327, 19.435], [0.057, 3.81, 23.153], [1.776, 6.365, 14.357], [2.645, 5.562, 22.047], [1.201, 5.563, 23.571], [9.313, 0.314, 21.562], [8.517, 5.445, 16.032], [4.06, 7.308, 21.563], [6.454, 2.056, 23.574], [3.789, 0.272, 19.441], [2.473, 0.21, 17.838], [2.989, 8.986, 19.878], [6.921, 9.124, 17.954], [8.334, 3.647, 17.737], [5.949, 5.954, 15.981], [2.886, 2.01, 19.764], [8.245, 3.55, 14.047], [0.056, 7.31, 23.145], [0.264, 8.876, 16.543], [1.528, 7.31, 21.753], [4.012, 9.058, 23.52], [7.895, 9.059, 22.039], [7.142, 5.354, 14.406], [4.193, 2.119, 16.1], [6.779, 7.309, 21.752], [1.203, 9.057, 23.57], [9.355, 3.62, 19.398], [9.261, 9.061, 23.515], [4.01, 5.563, 23.525], [0.054, 1.796, 19.006], [0.528, 4.655, 13.81], [4.328, 3.965, 12.852], [9.685, 7.275, 16.038], [2.966, 7.412, 17.665], [9.308, 7.504, 19.502], [10.072, 3.778, 15.68], [2.831, 5.73, 19.828], [8.322, 1.218, 12.793], [3.316, 8.931, 12.769], [6.705, 2.037, 17.866], [6.622, 1.375, 14.698], [6.315, 9.448, 15.978], [0.543, 4.089, 18.373], [8.281, 7.543, 17.65], [4.572, 7.766, 15.924], [4.077, 7.238, 19.485], [9.936, 4.159, 11.378], [8.163, 0.229, 17.781]]}, "structure_after_r2SCAN": {"cell_angstrom": [10.5, 10.5, 29.0], "elements": "O O Si O O O O Si Si O O Si O O O Si O O Si Si Si O O Si O O O Si O O Si Si O O O O O Si Si O O O Si Si O O Si O O Si O O O O O O O O O Si O Si Si O O O O Si Si O O Si Hf O O O Hf Hf O O O Hf O Hf O Hf Hf O O Hf Hf O O O O Hf O O O O Hf Hf O Hf Hf O O O O O O O O O Hf Hf Hf Hf O O O O O Hf O O Hf O O O O Hf O O O Hf Hf O O O Hf O O O O Ca Sc O Sc Ca O O Sc Ca O O O O Ca Sc O O", "tags": "100010111010110001101101111100110011101101010001000101011110010100001000112212121111212222222122211212122112112211121222122111111112122211221221111111111111111111", "positions_angstrom": [[0.542, 2.24, 12.603], [0.514, 7.755, 8.221], [7.578, 5.099, 6.26], [5.448, 2.96, 7.614], [3.029, 2.077, 13.175], [6.96, 9.418, 6.042], [8.719, 6.291, 12.16], [0.577, 3.817, 12.308], [2.987, 0.311, 9.842], [1.35, 4.02, 5.675], [4.353, 10.209, 14.305], [0.034, 3.964, 6.66], [1.846, 1.156, 10.706], [6.08, 5.617, 12.579], [3.249, 5.728, 5.906], [6.077, 6.374, 8.513], [7.47, 6.648, 5.686], [9.711, 6.222, 9.788], [1.818, 1.281, 12.323], [3.808, 7.034, 6.67], [6.603, 3.295, 10.539], [7.533, 2.27, 9.762], [5.039, 7.69, 5.841], [7.947, 10.199, 12.227], [2.004, 4.311, 11.607], [1.81, 10.456, 13.252], [7.703, 10.261, 10.638], [7.301, 2.291, 13.426], [6.71, 7.757, 7.946], [0.316, 5.029, 7.851], [7.878, 0.751, 9.397], [5.978, 10.308, 14.45], [4.504, 6.445, 8.044], [2.979, 3.756, 7.747], [6.644, 9.759, 13.083], [3.726, 10.02, 11.004], [7.535, 4.62, 10.513], [4.164, 3.02, 8.571], [8.94, 5.32, 10.879], [10.424, 7.395, 13.899], [4.05, 3.232, 5.423], [1.95, 6.066, 9.614], [5.555, 2.891, 6.008], [9.039, 7.585, 13.114], [9.461, 0.794, 8.854], [3.743, 1.508, 8.979], [9.966, 0.881, 7.324], [4.869, 7.878, 12.283], [0.534, 10.145, 7.012], [2.902, 4.169, 6.155], [2.411, 9.718, 8.751], [6.122, 6.648, 10.103], [6.595, 4.036, 5.495], [6.359, 2.739, 12.086], [0.008, 2.388, 7.048], [9.044, 9.024, 12.395], [7.948, 7.389, 14.289], [4.035, 5.659, 11.132], [2.013, 6.97, 12.131], [0.559, 6.25, 8.862], [9.084, 4.483, 6.094], [5.341, 6.587, 11.523], [1.488, 8.949, 7.665], [5.057, 3.532, 9.955], [8.576, 0.774, 6.514], [6.12, 1.372, 5.832], [6.996, 5.216, 7.795], [7.029, 0.372, 6.768], [2.447, 5.818, 11.111], [2.605, 8.134, 6.779], [6.599, 0.377, 8.393], [6.583, 7.89, 6.322], [2.825, 1.054, 14.954], [0.004, 9.375, 19.125], [6.356, 5.586, 23.274], [1.438, 0.338, 21.468], [7.188, 5.54, 17.446], [2.548, 9.085, 21.75], [0.39, 7.022, 18.333], [9.214, 3.836, 21.269], [0.811, 5.956, 15.949], [4.511, 4.139, 15.955], [3.365, 5.176, 14.59], [1.703, 2.404, 17.781], [3.914, 2.088, 23.238], [1.374, 8.868, 17.755], [-0.038, 0.334, 22.855], [3.968, 0.338, 21.274], [9.163, 2.087, 23.229], [2.551, 2.087, 21.759], [7.798, 5.585, 21.746], [9.161, 5.59, 23.225], [6.358, 9.081, 23.274], [5.482, 0.071, 18.365], [1.105, 2.086, 23.282], [5.213, 0.332, 22.859], [3.965, 3.835, 21.275], [5.701, 4.169, 17.603], [2.766, 8.01, 14.473], [6.684, 3.833, 21.467], [1.765, 5.658, 17.793], [5.212, 7.333, 22.852], [1.27, 2.038, 15.846], [5.212, 3.834, 22.86], [7.8, 2.085, 21.752], [8.244, 5.546, 19.376], [2.837, 4.042, 17.211], [1.435, 3.836, 21.468], [7.978, 2.06, 19.636], [7.871, 9.123, 19.606], [9.212, 7.334, 21.263], [6.684, 0.334, 21.464], [5.8, 3.737, 14.447], [5.699, 7.407, 18.129], [9.167, 0.352, 19.145], [-0.04, 3.835, 22.857], [1.746, 6.36, 14.183], [2.548, 5.587, 21.752], [1.104, 5.588, 23.276], [9.216, 0.339, 21.267], [8.501, 5.463, 15.858], [3.962, 7.333, 21.268], [6.357, 2.082, 23.278], [3.725, 0.286, 19.142], [2.472, 0.21, 17.476], [2.91, 9.017, 19.579], [6.86, 9.122, 17.721], [8.247, 3.634, 17.467], [5.914, 5.932, 15.763], [2.796, 2.002, 19.486], [8.241, 3.518, 13.928], [-0.04, 7.335, 22.849], [0.236, 8.911, 16.262], [1.431, 7.336, 21.457], [3.915, 9.083, 23.224], [7.798, 9.084, 21.744], [7.152, 5.327, 14.246], [4.141, 2.113, 15.939], [6.682, 7.335, 21.457], [1.106, 9.082, 23.274], [9.251, 3.616, 19.12], [9.164, 9.086, 23.22], [3.913, 5.588, 23.23], [-0.035, 1.823, 18.736], [0.494, 4.661, 13.651], [4.322, 3.887, 12.699], [9.64, 7.288, 15.852], [2.918, 7.404, 17.41], [9.256, 7.54, 19.228], [10.028, 3.772, 15.513], [2.739, 5.76, 19.575], [8.333, 1.183, 12.75], [3.263, 8.936, 12.68], [6.635, 2.012, 17.464], [6.591, 1.329, 14.604], [6.245, 9.392, 15.777], [0.456, 4.116, 18.12], [8.225, 7.567, 17.416], [4.545, 7.717, 15.689], [4.007, 7.248, 19.212], [9.917, 4.1, 11.242], [8.111, 0.213, 17.481]]}, "run_times": ["melt and quench of 2 cells with the learned potential PET-MAD, 64 runs (162 atoms): 2,606 to 8,072 s each on 4 vCPUs (AMD EPYC, Intel Xeon).", "r²SCAN relaxation, 128 runs (162 atoms): 84 to 991 s each on 16 vCPUs (AMD EPYC, Intel Xeon).", "HSE06 single point, 4 runs (162 atoms): 425 to 813 s each on 16 vCPUs (AMD EPYC, Intel Xeon)."]}